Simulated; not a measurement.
{"formula": "Cr5O2(PO4)2", "space_group": "P-1", "property": "relaxed structure and formation energy", "method": {"name": "r²SCAN+U (U = 1 eV on Cr)", "program": "dft", "known_error": "On oxides and halides with a U in our tests, it missed measured formation enthalpies by 0.03 eV per atom and volumes by 1% on average. Its competing phases and elements may have used any of our builds. Put on one zero, their energies agreed within 0.13 meV per atom in nine of ten, but about one magnetic run in fifty ended in another state."}, "notes": ["The hull is built from a list of measured and predicted phases of these elements, in the same method. Most of those were relaxed by a learned potential and then loosely by DFT, which in a few left the potential's cell as it was.", "The energies of the metals with a U, and of O₂, F₂ and Cl₂, each have a shift that is fitted to measured formation enthalpies.", "A label such as Cr1 counts that element's sites, in the structure's order.", "The formation energy is relative to Cr's fitted energy, black P (measured enthalpies usually start from red P or else from white P, which lies higher) and O₂'s fitted energy.", "Our list of phases has no other structure of this formula, so none was compared.", "Its gap is called direct or indirect in the zone of the magnetic cell, which is twice as large as the crystal's primitive cell and folds its bands.", "In our tests on oxides, the gap in r²SCAN with a U missed measured ones by 0.5 eV on average, and was about as often too wide as too narrow.", "r²SCAN+U can choose the wrong magnetic order, or give one to a crystal that really has none."], "caution": "Some of these results are doubtful; see the notes after them.", "values": {"formation_energy_eV_per_atom": -2.166, "energy_above_hull_meV_per_atom": 103, "band_gap_eV": 2.18, "gap_is_direct": false, "least_direct_gap_eV": 2.22, "density_g_per_cm3": 3.85, "volume_Å3_per_atom": 12.23, "magnetic_order": "antiferromagnetic", "kind_of_order_is_decided_in_this_method": true, "net_moment_μB_per_formula_unit": 0.0, "dimensions_of_bonding": 3, "is_polar": false, "nearest_neighbours_Å": {"P–O": 1.5, "Cr–O": 1.98}, "neighbours": {"Cr1": "4 O (2 at 2.03 and 2 at 2.10 Å) and 2 Cr at 2.90 Å [CrO₄ square, angles 80 to 100°]", "Cr2": "5 O (4 at 1.98 to 2.06 and 1 at 2.63 Å)", "Cr3": "5 O at 1.98 to 2.37 Å and 2 Cr at 2.90 and 2.92 Å", "P": "4 O at 1.50 to 1.59 Å", "O1": "4 Cr at 1.98 to 2.03 Å", "O2": "1 P at 1.55 Å and 2 Cr at 2.04 and 2.06 Å", "O3": "1 P at 1.50 Å and 1 Cr at 1.98 Å (P–O–Cr 134°)", "O4": "1 P at 1.59 Å and 3 Cr (1 at 2.10, 1 at 2.14 and 1 at 2.37 Å)", "O5": "1 P at 1.53 Å and 2 Cr at 2.02 and 2.63 Å"}, "lowest_mixture_of_other_formulas": [{"formula": "Cr2O3", "space_group": "R-3c", "share_of_atoms": 0.588, "formation_energy_eV_per_atom": -2.375, "structure_is_from": "the Materials Project"}, {"formula": "CrPO4", "space_group": "Imma", "share_of_atoms": 0.353, "formation_energy_eV_per_atom": -2.47, "structure_is_from": "the Materials Project"}, {"formula": "P", "share_of_atoms": 0.059}], "energy_above_that_mixture_meV_per_atom": 103}, "structure": {"cell": {"a": 5.259, "b": 5.38, "c": 7.866, "alpha": 96.45, "beta": 90.85, "gamma": 109.64}, "sites": [["Cr", "1a", 0, 0, 0], ["Cr", "2i", 0.1158, 0.2546, 0.6316], ["Cr", "2i", 0.2885, 0.6343, 0.0418], ["P", "2i", 0.4468, 0.158, 0.2896], ["O", "2i", 0.0515, 0.3246, 0.8783], ["O", "2i", 0.1872, 0.1048, 0.3909], ["O", "2i", 0.3173, 0.6323, 0.6106], ["O", "2i", 0.3737, 0.2531, 0.1168], ["O", "2i", 0.4926, 0.0991, 0.7625]], "relaxed_in": "r²SCAN+U (U = 1 eV on Cr)", "before_relaxation": {"source": "a calculated one from the Open Quantum Materials Database", "space_group": "P-1", "cell": {"a": 5.26, "b": 5.479, "c": 7.721, "alpha": 95.02, "beta": 92.72, "gamma": 110.21}, "sites": [["Cr", "1a", 0, 0, 0], ["Cr", "2i", 0.1137, 0.2608, 0.6272], ["Cr", "2i", 0.2968, 0.6286, 0.053], ["P", "2i", 0.4596, 0.1525, 0.2971], ["O", "2i", 0.0488, 0.3283, 0.8792], ["O", "2i", 0.1939, 0.0998, 0.3911], ["O", "2i", 0.3011, 0.6401, 0.5969], ["O", "2i", 0.3861, 0.2458, 0.1172], ["O", "2i", 0.4757, 0.0984, 0.7499]]}}, "notes_on_the_results": {"notes": ["DFT reaches this structure both by itself and after a learned potential has taken the relaxation's first steps. No distortion of lower symmetry was looked for, except any that an order of spins or orbitals brings, so the crystal may be unstable against one.", "Through its 4 O, Cr1 shares edges with 2 Cr, and corners with 6 Cr (Cr–O–Cr 93 to 118°) and 2 P. Through its 5 O, Cr2 shares an edge with 1 Cr, and corners with 4 Cr (Cr–O–Cr 111 to 125°) and 4 P. Through its 5 O, Cr3 shares edges with 3 Cr, and corners with 5 Cr (Cr–O–Cr 93 to 125°) and 3 P. Through its 4 O, P shares corners with 8 Cr.", "Occupations of the d shells' natural orbitals, out of 1 for each spin, with U = 1 eV on Cr: Cr1, majority 0.99 × 2, 0.98, 0.91, 0.26 and minority 0.18, 0.11, 0.05, 0.04, 0.03; Cr2, majority 0.99 × 2, 0.98, 0.94, 0.23 and minority 0.16, 0.06 × 2, 0.04 × 2; Cr3, majority 0.99, 0.98 × 2, 0.91, 0.25 and minority 0.18, 0.09, 0.07, 0.05, 0.04.", "The electrons with a U may settle in several states, and this is the lowest that a search found in this cell."]}, "run_times": {"relaxation_and_ground_state": ["The learned potential PET-OMat, first guess at the structure, which DFT may not use (17 atoms): 12 s on 4 vCPUs (AMD EPYC).", "r²SCAN+U single point, 49 runs (spin-polarised): from 6 s (34 atoms, 16 k-points, light settings) to 43 s (34 atoms, 96 k-points) on 16 vCPUs (AMD EPYC), summing to 9.9 min.", "r²SCAN+U single point, 10 runs (17 atoms, 32 k-points, spin-polarised, light settings): 19 to 29 s each on 4 vCPUs (AMD EPYC), summing to 4.0 min.", "r²SCAN+U search for the lowest filling of the orbitals, 2 runs (17 atoms, 18 k-points, spin-polarised, light settings): 69 to 76 s each on 4 vCPUs (AMD EPYC).", "r²SCAN+U search for the lowest filling of the orbitals (34 atoms, 12 k-points, spin-polarised, light settings): 11 s on 16 vCPUs (AMD EPYC).", "r²SCAN+U relaxation, 6 runs (spin-polarised): from 13 s (17 atoms, 32 k-points, 2 steps) to 64 s (34 atoms, 36 k-points, 9 steps) on 16 vCPUs (AMD EPYC), summing to 3.1 min.", "r²SCAN+U single point with band energies, 2 runs (34 atoms, 96 k-points, spin-polarised): 48 s (bands at 46 k-points) and 92 s (bands at 113 k-points) on 16 vCPUs (AMD EPYC).", "Together these used 4.6 vCPU-hours."]}}